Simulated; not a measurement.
{"formula": "LiNbF6", "space_group": "R-3", "property": "spin–orbit splittings at the band edges", "method": {"name": "r²SCAN with spin–orbit coupling", "program": "dft", "known_error": "In our tests on 11 semiconductors with no atom heavier than tellurium, r²SCAN's split-off energies were typically 5% under the measured ones (in Carrier and Wei, arXiv:cond-mat/0403409), while its gaps are usually too narrow, and its spin splittings have had only one test against measurement (Sakano et al., arXiv:1205.3005)."}, "notes": ["The bands, and so the gap, were made self-consistent with spin–orbit coupling, with no atom moved.", "The crystal has an inversion, which with time reversal keeps every level twofold, so no band's spins are split.", "Coordinates of k are in the reciprocal axes of the conventional cell.", "The remaining notes are on the crystal's structure and ground state.", "The gap of a halide in r²SCAN is typically 25 to 35% too narrow, by our tests."], "structure": {"cell": {"a": 5.203, "c": 13.611}, "sites": [["Li", "3a", 0, 0, 0], ["Nb", "3b", 0, 0, 0.5], ["F", "18f", 0.0091, 0.4027, 0.2475]], "relaxed_in": "r²SCAN", "starting_structure": "a calculated one from the Materials Project"}, "values": {"r²SCAN_gap_without_the_coupling_eV": 6.13, "r²SCAN_gap_with_the_coupling_eV": 6.1, "valence_top_at": "Γ", "conduction_bottom_at": "zone-boundary point k = (0.5, 0, 0.5)", "valence_spin_splitting_meV": 0, "valence_spin_splitting_coefficient_α_eV_Å": 0, "conduction_split_off_energy_eV": 0.13, "conduction_spin_splitting_meV": 0, "conduction_spin_splitting_coefficient_α_eV_Å": 0}, "ground_state": {"method": "r²SCAN", "program": "dft", "energy_above_hull_meV_per_atom": 0, "magnetic_order": "none"}, "notes_on_the_results": {"notes": ["Without the coupling, the conduction edge at the zone-boundary point k = (0.5, 0, 0.5) has three levels within 129 meV. With it, the second pair of levels there lies 70 meV higher than the first, and the third 200 meV higher. That fits one threefold level which the crystal field has split, with a split-off energy of 133 meV, though the levels' orbitals weren't examined.", "Without the coupling, the valence edge isn't a threefold level that lies clear of the other bands, so it gets no split-off energy."]}, "run_times": {"this_property": ["r²SCAN+SOC single point with band energies (8 atoms, 98 k-points, with a search for the band edges over many further k-points): 8 s on 16 vCPUs (AMD EPYC)."]}}